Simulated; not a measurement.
{"material": "amorphous Zn₃₉In₃₇Hf₂₄ oxide", "family": "amorphous oxide semiconductors", "design": {"base": "In", "second": "Zn", "second_percent": 39, "third": "Hf", "third_percent": 24, "fourth": null, "fourth_percent": 0}, "nominal_atomic_percent": {"Hf": 9.9, "In": 15.26, "O": 58.76, "Zn": 16.08}, "method": "One cell of this glass, which learned potentials quenched from the melt and DFT then relaxed. One cell's values scatter about the glass's. Springs kept the hot anions from pairing. So fast a quench leaves more disorder than a real glass has, and the composition may really crystallise or unmix. VASP then calculated the cells in r²SCAN+rVV10 at one k-point, without spin. A cell counts as relaxed if no force is over 0.15 eV/Å. A learned potential proposes how the ions follow a strain or a field, and directions in which it slides are pinned. That can leave one cell's modulus a fifth too high. The moduli are Voigt's averages, an upper bound. Neighbours are counted within 1.32 times the cation's usual distance to its three nearest anions, and their means are over the cations. The mean bond length averages each kind of bond's median. The formation energy is from the elements' crystals and molecules, whose runs had their own cutoff and k-meshes, with no correction. The electrons' responses are plain r²SCAN's. ε∞ is from our DFT code, by perturbation theory on a 3×3×3 mesh, with the cells as VASP had relaxed them. The ions' part of κ is VASP's, with Born charges from a finite field at one k-point. The spectrum is VASP's, of independent electrons on a 3×3×3 mesh, with the empty bands raised by HSE06's shift. Tauc's line is fitted where α is 30,000 to 200,000 per cm, and no gap is given where it ends well below the cells' lowest transitions. The index is at 633 nm, from our DFT code's ε∞, with that spectrum's dispersion.", "check_against_measurements": {"summary": "Against measurements on dense films and bulk glasses of oxides and oxynitrides, this method's mean error, and its root-mean-square error in a change, were: density 1% low and 5% (45 cases); Young's modulus 18% low and 21% (29 cases); index 1% high and 3% (34 cases); dielectric constant κ 3% low and 37% (76 cases); Tauc gap 13% low and 23% (31 cases, and 1 with no value). Over amorphous materials of all sorts, they were 1% high and 2% for 50 bond lengths, and 1% high and 13% for 53 coordination numbers. No formation energy or thermal conductivity was compared. Those cases had ε∞ from VASP's finite field at one k-point, so the index and κ with our DFT code's ε∞ haven't been compared with measurements.", "properties": {"density": {"bar": "met", "least_change_taken_as_resolved": "12%"}, "Young's modulus": {"bar": "missed, with an error in a change of 21% (23% among films), against a bar of 11% and 64% for predicting no change", "least_change_taken_as_resolved": "26%"}, "refractive index": {"bar": "missed, with an error in a change of 4.1% among films, against a bar of 3.5% and 19% for predicting no change", "least_change_taken_as_resolved": "7%"}, "dielectric constant κ": {"bar": "missed, with an error in a change of 37% (45% among films), against a bar of 15% and 90% for predicting no change", "least_change_taken_as_resolved": "57%"}, "mean bond length": {"bar": "missed, with an error in a change of 2.7% among films, against a bar of 2% and 22% for predicting no change", "least_change_taken_as_resolved": "4%"}, "mean coordination number": {"bar": "missed, with an error in a change of 13% (15% among films), against a bar of 10% and 69% for predicting no change", "least_change_taken_as_resolved": "17%"}}}, "atoms_in_the_cell": {"Hf": 10, "In": 16, "O": 60, "Zn": 16}, "density_g_per_cm3": 7.162, "youngs_modulus_gpa": 119.794, "mean_coordination": 5.262, "mean_bond_length_angstrom": 2.087, "formation_energy_ev_per_atom": -2.264, "static_dielectric_constant": 16.017, "refractive_index": 2.104, "bulk_modulus_gpa": 111.229, "shear_modulus_gpa": 45.359, "electronic_dielectric_constant": 4.247, "hse06_gap_between_levels_at_gamma_ev": 3.059, "failures": [], "structure_from_the_learned_potential": {"cubic_cell_side_angstrom": 10.969, "positions_angstrom": {"Hf": [[1.061, 6.507, 2.866], [5.371, 4.098, 0.869], [6.406, 3.182, 4.252], [2.122, 4.253, 0.553], [6.607, 6.473, 4.08], [9.858, 6.312, 0.529], [3.67, 1.647, 5.876], [7.556, 5.32, 9.305], [4.327, 1.039, 2.58], [9.442, 2.83, 6.636]], "In": [[1.235, 3.012, 4.147], [0.543, 10.35, 5.542], [4.13, 5.843, 9.085], [6.586, 2.808, 7.772], [6.173, 6.994, 1.134], [9.339, 0.887, 2.475], [9.254, 8.447, 3.734], [6.864, 8.221, 6.781], [6.433, 9.824, 2.2], [1.56, 6.917, 6.072], [1.816, 4.098, 7.749], [3.723, 8.371, 4.086], [10.046, 2.501, 9.871], [9.954, 7.717, 8.229], [3.719, 1.347, 9.933], [9.246, 10.844, 7.748]], "O": [[2.086, 8.219, 2.57], [4.966, 7.141, 2.883], [8.012, 10.521, 3.437], [5.211, 4.91, 4.481], [4.575, 10.037, 3.144], [10.87, 0.488, 9.202], [8.024, 2.645, 3.002], [6.955, 3.545, 10.627], [9.592, 4.968, 1.976], [5.733, 4.897, 8.07], [5.551, 1.298, 4.352], [2.936, 2.258, 8.157], [10.459, 9.222, 6.933], [5.735, 5.8, 10.446], [10.865, 6.843, 4.49], [5.874, 8.884, 8.547], [7.442, 10.277, 6.669], [5.942, 8.907, 0.329], [8.04, 6.915, 10.826], [5.94, 0.683, 1.237], [5.152, 3.012, 6.233], [1.962, 0.474, 6.481], [5.46, 7.548, 5.433], [10.847, 7.787, 10.118], [3.073, 5.769, 7.161], [7.429, 7.925, 2.717], [6.652, 5.173, 2.159], [2.389, 8.833, 5.818], [0.054, 3.035, 8.008], [8.511, 1.773, 8.404], [3.327, 7.615, 9.692], [2.888, 1.519, 3.976], [4.6, 0.013, 6.572], [10.392, 3.89, 5.167], [10.351, 7.686, 2.02], [8.219, 7.429, 5.266], [7.976, 6.994, 8.15], [3.784, 5.307, 1.267], [8.896, 9.474, 9.323], [2.173, 5.075, 9.624], [1.711, 4.461, 2.695], [10.149, 0.998, 6.14], [7.791, 4.886, 4.72], [10.823, 10.694, 1.107], [0.851, 2.789, 0.057], [3.853, 3.231, 10.802], [0.98, 5.996, 0.788], [2.35, 3.381, 5.818], [5.818, 1.324, 9.156], [5.078, 2.992, 2.533], [10.676, 9.964, 3.756], [7.636, 2.255, 5.769], [2.607, 6.425, 4.318], [8.261, 4.222, 7.693], [10.943, 6.154, 7.191], [3.313, 10.419, 9.2], [8.834, 1.748, 0.51], [9.387, 4.73, 10.183], [0.114, 1.891, 2.863], [3.0, 0.909, 1.036]], "Zn": [[7.326, 8.559, 9.848], [8.334, 3.632, 1.187], [5.896, 10.754, 7.951], [10.462, 9.932, 10.38], [3.119, 9.944, 7.318], [7.003, 1.462, 10.765], [7.136, 0.388, 5.086], [1.654, 7.102, 10.225], [9.252, 4.085, 3.62], [1.228, 1.235, 8.095], [4.59, 4.931, 6.303], [0.717, 9.391, 2.14], [1.126, 1.265, 1.273], [4.439, 9.107, 10.018], [9.528, 5.89, 5.704], [3.841, 5.399, 3.192]]}}, "structure_relaxed_by_dft": {"cubic_cell_side_angstrom": 10.927, "positions_angstrom": {"Hf": [[1.035, 6.466, 2.855], [5.359, 4.077, 0.858], [6.391, 3.168, 4.228], [2.124, 4.239, 0.529], [6.591, 6.443, 4.047], [9.814, 6.311, 0.524], [3.67, 1.64, 5.86], [7.526, 5.302, 9.263], [4.3, 1.021, 2.567], [9.409, 2.821, 6.598]], "In": [[1.244, 2.99, 4.133], [0.568, 10.325, 5.511], [4.118, 5.876, 9.032], [6.559, 2.799, 7.751], [6.093, 6.972, 1.12], [9.3, 0.88, 2.47], [9.224, 8.419, 3.74], [6.808, 8.174, 6.755], [6.42, 9.784, 2.206], [1.532, 6.899, 6.046], [1.804, 4.104, 7.708], [3.701, 8.321, 4.073], [10.006, 2.504, 9.826], [9.918, 7.684, 8.194], [3.699, 1.348, 9.886], [9.221, 10.803, 7.714]], "O": [[2.078, 8.172, 2.558], [4.936, 7.096, 2.872], [7.99, 10.472, 3.446], [5.197, 4.884, 4.447], [4.556, 9.988, 3.138], [10.825, 0.483, 9.166], [7.998, 2.632, 2.981], [6.929, 3.526, 10.558], [9.612, 4.972, 1.993], [5.726, 4.896, 8.037], [5.515, 1.287, 4.339], [2.955, 2.274, 8.11], [10.443, 9.178, 6.9], [5.717, 5.774, 10.392], [10.797, 6.818, 4.482], [5.804, 8.812, 8.511], [7.418, 10.215, 6.662], [5.917, 8.9, 0.332], [7.994, 6.883, 10.778], [5.935, 0.692, 1.248], [5.15, 3.011, 6.211], [1.969, 0.491, 6.464], [5.415, 7.503, 5.397], [10.789, 7.773, 10.089], [3.067, 5.79, 7.129], [7.402, 7.886, 2.694], [6.654, 5.139, 2.141], [2.373, 8.805, 5.8], [0.058, 3.014, 7.966], [8.467, 1.767, 8.371], [3.327, 7.613, 9.723], [2.858, 1.488, 3.962], [4.596, 0.001, 6.559], [10.383, 3.881, 5.155], [10.304, 7.669, 2.014], [8.164, 7.398, 5.251], [7.948, 6.968, 8.111], [3.792, 5.309, 1.23], [8.838, 9.447, 9.283], [2.17, 5.075, 9.576], [1.748, 4.432, 2.672], [10.11, 0.986, 6.1], [7.774, 4.855, 4.71], [10.754, 10.657, 1.11], [0.867, 2.773, 0.029], [3.842, 3.211, 10.762], [0.972, 5.972, 0.782], [2.372, 3.391, 5.788], [5.789, 1.304, 9.136], [5.036, 2.982, 2.528], [10.647, 9.933, 3.74], [7.607, 2.23, 5.738], [2.57, 6.38, 4.302], [8.246, 4.216, 7.651], [10.903, 6.104, 7.182], [3.242, 10.389, 9.177], [8.815, 1.75, 0.508], [9.357, 4.701, 10.161], [0.098, 1.916, 2.839], [2.984, 0.883, 1.018]], "Zn": [[7.278, 8.526, 9.808], [8.316, 3.646, 1.177], [5.887, 10.697, 7.944], [10.411, 9.887, 10.344], [3.11, 9.893, 7.299], [6.998, 1.442, 10.716], [7.091, 0.366, 5.089], [1.646, 7.098, 10.212], [9.249, 4.052, 3.604], [1.246, 1.234, 8.089], [4.567, 4.928, 6.265], [0.72, 9.354, 2.119], [1.112, 1.256, 1.257], [4.409, 9.129, 10.017], [9.46, 5.845, 5.704], [3.789, 5.323, 3.178]]}}, "run_times": ["r²SCAN response to a field in our DFT code, 4 runs (97 to 104 atoms): 34 to 41 s each on one H100."]}